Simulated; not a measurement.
{"formula": "TlCuPuBr5", "space_group": "C2/c", "property": "relaxed structure and formation energy", "method": {"name": "r²SCAN+U (U = 1 eV on Pu)", "program": "dft", "known_error": "On 18 oxides and halides of Np and Pu in our tests, each left out of the fit of its elements' energies, it missed measured formation enthalpies by 0.04 eV per atom on average, but, partly against estimated enthalpies, it put some halides 0.05 to 0.27 too low."}, "notes": ["A learned potential took the relaxation's first steps, and DFT finished it. No distortion of lower symmetry was looked for, except any that an order of spins or orbitals brings, so the crystal may be unstable against one.", "The values with spin–orbit coupling rest on a further run, with no atom moved and the spins started along c. All the others leave it out.", "The hull is built from a list of measured and predicted phases of these elements, in the same method. Most of those were relaxed by a learned potential and then loosely by DFT, which in a few left the potential's cell as it was.", "The energies of the metals with a U, and of O₂, F₂ and Cl₂, each have a shift that is fitted to measured formation enthalpies.", "The density takes Pu's mass number as 244.", "A label such as Br1 counts that element's sites, in the structure's order.", "The formation energy is relative to hcp Tl, fcc Cu, Pu's fitted energy and solid Br₂.", "Our list of phases has no other structure of this formula, so none was compared.", "r²SCAN binds monovalent Cu in halides too weakly against divalent Cu and the metal, by 0.3 to 0.5 eV for each Cu atom in our tests against measurement. So it makes the real CuCl, CuBr and CuI unstable, and halides with less Cu too stable.", "The moments on plutonium are the spins alone, without the orbital moment, which opposes the spin and is usually as large or larger. The real moments on plutonium, and their order, may be quite different, or they may vanish. With five 5f electrons plutonium's real moment is about 1 μB at most, and with six it is zero, so a larger spin here doesn't mean a larger real moment.", "Plutonium has no stable isotope, so this crystal is radioactive.", "The formation energy isn't corrected for spin–orbit coupling.", "In our tests on NpO₂ and PuO₂, the gap in r²SCAN+U was 0.9 to 1.4 eV too narrow (against the measured gaps in McCleskey et al., J. Appl. Phys. 113, 013515, 2013).", "r²SCAN+U can choose the wrong magnetic order, or give one to a crystal that really has none."], "caution": "Some of these results are doubtful; see the notes after them.", "structure": {"cell": {"a": 9.245, "b": 12.345, "c": 10.506, "beta": 112.93}, "sites": [["Tl", "4e", 0, 0.3688, 0.25], ["Cu", "4e", 0, 0.6912, 0.25], ["Pu", "4a", 0, 0, 0], ["Br", "4e", 0, 0.0978, 0.25], ["Br", "8f", 0.1262, 0.2049, 0.6253], ["Br", "8f", 0.1845, 0.4225, 0.9384]], "relaxed_in": "r²SCAN+U (U = 1 eV on Pu)", "before_relaxation": {"source": "a calculated one from the Alexandria database", "space_group": "C2/c", "cell": {"a": 9.401, "b": 12.559, "c": 10.674, "beta": 114.13}, "sites": [["Tl", "4e", 0, 0.3591, 0.25], ["Cu", "4e", 0, 0.6914, 0.25], ["Pu", "4a", 0, 0, 0], ["Br", "4e", 0, 0.0877, 0.25], ["Br", "8f", 0.1176, 0.2049, 0.6222], ["Br", "8f", 0.184, 0.429, 0.9293]]}}, "values": {"formation_energy_eV_per_atom": -1.303, "energy_above_hull_meV_per_atom": 52, "band_gap_eV": 1.05, "gap_is_direct": false, "least_direct_gap_eV": 1.08, "density_g_per_cm3": 5.48, "volume_Å3_per_atom": 34.51, "magnetic_order": "ferromagnetic", "kind_of_order_is_decided_in_this_method": false, "net_moment_μB_per_formula_unit": 5.0, "band_gap_with_spin_orbit_eV": 1.18, "dimensions_of_bonding": 3, "is_polar": false, "nearest_neighbours_Å": {"Cu–Br": 2.43, "Pu–Br": 2.88, "Tl–Br": 3.29}, "neighbours": {"Tl": "5 Br (2 at 3.29, 2 at 3.31 and 1 at 3.35 Å)", "Cu": "4 Br (2 at 2.43 and 2 at 2.48 Å) [CuBr₄ tetrahedron, angles 101 to 116°]", "Pu": "6 Br (2 at 2.88 and 4 at 2.89 Å) [PuBr₆ octahedron, angles 85 to 95°]", "Br1": "2 Pu at 2.89 Å (131° apart) and 1 Tl at 3.35 Å", "Br2": "1 Cu at 2.43 Å, 1 Pu at 2.88 Å and 1 Tl at 3.31 Å", "Br3": "1 Cu at 2.48 Å, 1 Pu at 2.89 Å and 1 Tl at 3.29 Å"}, "shortest_distances_of_other_pairs_Å": {"Tl–Cu": 3.98}, "lowest_mixture_of_other_formulas": [{"formula": "Tl2PuBr5", "space_group": "Pnma", "share_of_atoms": 0.5, "formation_energy_eV_per_atom": -1.531, "structure_is_from": "Alexandria"}, {"formula": "PuBr3", "space_group": "C2/m", "share_of_atoms": 0.25, "formation_energy_eV_per_atom": -1.983, "structure_is_from": "the Materials Project"}, {"formula": "Cu3Br4", "space_group": "P-43m", "share_of_atoms": 0.219, "formation_energy_eV_per_atom": -0.432, "structure_is_from": "OQMD"}, {"formula": "Cu", "share_of_atoms": 0.031}], "energy_above_that_mixture_meV_per_atom": 52}, "notes_on_the_results": {"notes": ["Through its 5 Br, Tl shares edges with 1 Cu and 2 Pu, and corners with 2 Cu and 2 Pu. Through its 4 Br, Cu shares an edge with 1 Tl, and corners with 2 Tl and 4 Pu. Through its 6 Br, Pu shares edges with 2 Tl, and corners with 2 Tl, 4 Cu and 2 Pu (Pu–Br–Pu 131°).", "The magnetic order is undecided, since the lowest states are too close to rank with confidence.", "Occupations of the f shells' natural orbitals, out of 1 for each spin, with U = 1 eV on Pu: Pu, majority 1.00 × 2, 0.99 × 3, 0.09 × 2 and minority 0.04 × 2, 0.03, 0.01 × 3, 0.00. These 5f orbitals are found without spin–orbit coupling, which would mix them, so the real states are combinations of them.", "The electrons with a U may settle in several states, and this is the lowest that a search found in this cell.", "The band gap is indirect, from the zone-boundary point k = (0.5, 0.5, 0) to the zone-boundary point k = (0, 1, 0). Both edges of the gap belong to the majority spin. The least direct gap within one spin lies at a point near k = (0.17, 0.15, −0.05). Here k is in the reciprocal axes of the conventional cell."]}, "run_times": {"relaxation_and_ground_state": ["The learned potential PET-OMat, first guess at the structure, which DFT may not use (16 atoms): 11 s on 4 vCPUs (Intel Xeon).", "r²SCAN+U single point, 11 runs (spin-polarised): from 44 s (16 atoms, 12 k-points, light settings) to 5.4 min (16 atoms, 3×3×3 k-mesh) on 4 vCPUs (Intel Xeon), summing to 21 min.", "r²SCAN+U single point, 3 runs (32 atoms, spin-polarised, light settings): from 35 s (8 k-points) to 64 s (9 k-points) on 16 vCPUs (Intel Xeon), summing to 2.3 min.", "r²SCAN+U search for the lowest filling of the orbitals, 2 runs (16 atoms, 9 k-points, spin-polarised, light settings): 58 s to 2.0 min each on 4 vCPUs.", "r²SCAN+U relaxation, 4 runs (spin-polarised): from 3.9 min (16 atoms, 84 k-points, 2 steps) to 9.0 min (32 atoms, 48 k-points, 2 steps) on 16 vCPUs (Intel Xeon), summing to 25 min.", "r²SCAN+U single point with band energies, 3 runs (16 atoms, spin-polarised): from 37 s (12 k-points, bands at 17 k-points) to 3.7 min (96 k-points, bands at 28 k-points) on 16 vCPUs (Intel Xeon), summing to 6.1 min.", "r²SCAN+U+SOC single point with band energies, 2 runs (16 atoms, 12 k-points): 5.2 min (bands at 17 k-points) and 28 min (with a search for the band edges over many further k-points) on 16 vCPUs (Intel Xeon).", "Together these used 19 vCPU-hours."]}}